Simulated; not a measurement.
{"formula": "Hf3Ni4Bi2Sb2", "space_group": "I-42m", "property": "electric field gradients and quadrupole couplings", "method": {"name": "r²SCAN", "program": "our DFT code", "known_error": "In our tests on 74 crystals, 83 quadrupole couplings of various elements lay typically 10% from the measured ones, and within 25% four times in five, though small ones can be far off."}, "notes": ["The gradients are for atoms at rest. Vzz is the tensor's principal value of largest size. A coupling is the size of eQVzz/h, for the isotope's tabulated quadrupole moment Q (Stone, IAEA, INDC(NDS)-0833, 2021, and for Bi arXiv:2503.19488). A site's number counts its element's sites in the structure's order. The gradients are calculated with harder PAW data than usual, which can change the gradients at elements other than Bi by about a tenth.", "Spin–orbit coupling is left out, which can move the gradients at and beside Hf, Bi and Sb. In our tests it moved some heavy elements' by next to nothing, and Bi's in Bi₂Se₃ by over half.", "The gradient at Ni is less sure than the known error says. In our repeats of gradients over 0.3 × 10²¹ V/m² that passed our other checks, our DFT code's and VASP's sizes differed by over a quarter at 17 of 48 sites of Ni and 12 of 44 of Ir, against 4% of all others.", "The remaining notes are on the crystal's structure and ground state.", "Without spin–orbit coupling, the gap in r²SCAN of a compound of Pb, Bi or Po can be far wider than the real one, as it is in PbTe and Bi₂Te₃."], "structure": {"cell": {"a": 6.09, "c": 12.142}, "sites": [["Hf", "2a", 0, 0, 0], ["Hf", "4d", 0, 0.5, 0.25], ["Ni", "8i", 0.2375, 0.2375, 0.1335], ["Bi", "4c", 0, 0.5, 0], ["Sb", "4e", 0, 0, 0.2618]], "relaxed_in": "r²SCAN", "starting_structure": "a calculated one from the Open Quantum Materials Database"}, "values": {"sites": {"Hf1": {"Vzz_1e21_V_per_m2": -4.2, "asymmetry": 0.0, "isotope": "177Hf", "quadrupole_coupling_size_MHz": 342, "highest_NQR_line_MHz": 73.4}, "Hf2": {"Vzz_1e21_V_per_m2": 1.96, "asymmetry": 0.0, "isotope": "177Hf", "quadrupole_coupling_size_MHz": 160, "highest_NQR_line_MHz": 34.2}, "Ni": {"Vzz_1e21_V_per_m2": -3.06, "asymmetry": 0.31, "isotope": "61Ni", "quadrupole_coupling_size_MHz": 12.0, "highest_NQR_line_MHz": 6.1}, "Bi": {"Vzz_1e21_V_per_m2": 17.9, "asymmetry": 0.0, "Vzz_axis": "at right angles to c", "isotope": "209Bi", "quadrupole_coupling_size_MHz": 183, "highest_NQR_line_MHz": 30.4}, "Sb": {"Vzz_1e21_V_per_m2": -7.41, "asymmetry": 0.38, "isotope": "121Sb", "quadrupole_coupling_size_MHz": 97.3, "highest_NQR_line_MHz": 28.4}}}, "ground_state": {"method": "r²SCAN", "program": "our DFT code", "energy_above_hull_meV_per_atom": 0, "magnetic_order": "none"}, "notes_on_the_results": {"notes": ["Among the atoms of Bi, Vzz lies along 2 different directions.", "By Löwdin's projections, Bi's p orbital along the axis of Vzz holds 1.23 electrons, and the two across it 1.26 each on average. These counts move charge from anions to cations, so they compare only between sites with like neighbours, and to about 0.03 electron. In our tests an imbalance of under 0.2 electron followed the gradient poorly."]}, "run_times": {"this_property": ["Our DFT code, r²SCAN single point with electric field gradients (11 atoms, 200 k-points, 800 eV cutoff): 93 s on 4 vCPUs (AMD EPYC).", "Our DFT code, r²SCAN single point (11 atoms, 200 k-points): 42 s on 4 vCPUs (AMD EPYC).", "Together these used 9.0 vCPU-minutes."]}}